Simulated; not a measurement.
{"formula": "ZnSb2O6", "space_group": "P4_2/mnm", "property": "an insulator's band gap by Slater's half-occupation idea, a semilocal stand-in for GW", "method": {"name": "the DFT-1/2 method, starting from the crystal as relaxed in r²SCAN", "program": "VASP 6.6.1; Quantum ESPRESSO 7.5 for the free atoms' tabulated potentials", "run_in": "PBEsol-1/2", "in_general": "Ferreira, Marques and Teles's method (2008) adds to PBEsol the change in an atom's potential on losing half an electron, cut off to give the widest gap. It is self-consistent, without spin–orbit coupling. Against Tran and Blaha's measured gaps (2017), ours average 0.3 eV too wide for 32 semiconductors (at worst 1.0), and too narrow for five wide-gap oxides (0.5), seven wide-gap halides (1.0), and copper(I) oxide and halides (0.9). Quantum ESPRESSO's atomic code gives that change in the potential, and VASP the levels. Our own scripts trim the change, add it to the PAW data, choose the shells and radii, and find the band edges.", "caveats": ["Its base functional and its rule for d shells were kept here partly because the alternatives overshot measured gaps further, and this crystal may have been among those compared."]}, "values": {"band_gap_in_PBEsol-1/2_in_eV": 2.77, "excess_of_the_least_direct_gap_over_the_band_gap_in_PBEsol-1/2_in_eV": 0}, "structure": {"cell": {"a": 4.682, "c": 9.294}, "sites": [["Zn", "2a", 0, 0, 0], ["Sb", "4e", 0, 0, 0.3322], ["O", "4f", 0.3111, 0.3111, 0], ["O", "8j", 0.3007, 0.3007, 0.3267]], "relaxed_in": "r²SCAN", "starting_structure": "a measured one from the Crystallography Open Database"}, "notes_on_the_results": {"notes": ["Band gap in PBEsol-1/2, by VASP, on the structure that r²SCAN gave: 2.77 eV, direct, at Γ.", "In plain PBEsol, the valence top's projection on the atoms' orbitals is 90% O p. Zn 3d held at least a quarter of the top at a later stage, once another shell had been corrected. Half an electron was taken from each of O 2p and Zn 3d.", "The radii were scanned on a coarser k-mesh, where plain PBEsol gives a gap of 0.93 eV. Each shell was scanned with the other kept shells corrected. With O 2p's potential cut off at 1.18, 1.38 and 1.61 Å, the gap is 2.54, 2.78 and 2.51 eV, against 0.95 without it, so 1.37 Å was taken, at the peak of a curve through those. With Zn 3d's potential cut off at 0.69, 0.81 and 0.94 Å, the gap is 2.69, 2.78 and 2.74 eV, against 1.69 without it, so 0.83 Å was taken, at the peak of a curve through those.", "With the correction, the projection is 100% O p at the valence top, and 55% Sb s, 22% O s and 15% O p at the conduction bottom.", "Band gap in r²SCAN itself, by our DFT code in the ground state: 1.65 eV, indirect, from a point near k = (0.43, 0, 0) to Γ. Here k is in the reciprocal axes of the conventional cell."]}, "run_times": {"this_calculation": ["VASP, PBEsol-1/2 ground state and band-edge search, with the coarser runs that choose the correction (18 atoms, 75 k-points): 9.8 min on 16 vCPUs (AMD EPYC)."]}}